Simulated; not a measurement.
{"formula": "Na3LiI4", "space_group": "Cmmm", "property": "orbital make-up of the electronic states", "method": {"name": "r²SCAN+rVV10, with Löwdin's projections of the states", "program": "our DFT code", "known_error": "In our tests on 61 crystals, our DFT code and VASP agreed within 0.05 eV on a centre and 1 point on a share nine times in ten, but another choice of orbitals often changes a share by 10 to 60% of itself, and typically moves a centre by 0.1 eV, or by 0.3 for an early metal's d and 0.7 for a metal's p."}, "notes": ["Our DFT code projects the states on free atoms' orbitals, made orthogonal by Löwdin's method, and our own script averages over energy, so counts and shares are approximate.", "A shell's centre is the mean energy of the middle 80% of its filled states, over all its element's atoms, and its marks are the means around their 10% and 90% points. Its count includes its share of the bonds, so a formally empty shell has one too.", "Energies are from the valence-band top, and states are counted down to −17 eV. A shell may have gaps between its marks, so its centre is a mean and needn't be a level. Weight in a distant band can pull a mark far out, and the centre too.", "The shares of the highest filled and the lowest empty state are means over any states that are degenerate with them. Those within 0.3 eV can differ, since a flatter band nearby can outweigh that state.", "These states are calculated without spin–orbit coupling, which would split I 5p.", "The remaining notes are on the crystal's structure and ground state.", "The gap of a halide in r²SCAN+rVV10 is typically 25 to 35% too narrow, by our tests.", "With spin–orbit coupling a gap in r²SCAN+rVV10 is usually too narrow, so it needn't be nearer the real one than the gap without."], "caution": "Some of these results are doubtful; see the notes after them.", "values": {"filled_shells": {"I 5p": {"electrons_per_atom": 5.7, "centre_eV": -1.07, "lower_mark_eV": -2.1, "upper_mark_eV": -0.3}}, "shares_within_0.3_eV_of_the_valence_band_top_percent": {"I 5p": 99, "the rest": 1}, "shares_within_0.3_eV_of_the_conduction_band_bottom_percent": {"I 5p": 3, "the rest": 97}, "shares_of_the_highest_filled_state_percent": {"I 5p": 100}, "shares_of_the_lowest_empty_state_percent": {"the rest": 100}}, "structure": {"cell": {"a": 8.924, "b": 12.594, "c": 4.444}, "sites": [["Na", "2a", 0, 0, 0], ["Na", "4f", 0.25, 0.25, 0.5], ["Li", "2b", 0.5, 0, 0], ["I", "4h", 0.2612, 0, 0.5], ["I", "4i", 0, 0.2559, 0]], "relaxed_in": "r²SCAN+rVV10", "starting_structure": "a calculated one from the Alexandria database"}, "ground_state": {"method": "r²SCAN+rVV10", "program": "our DFT code", "energy_above_hull_meV_per_atom": 8, "magnetic_order": "none"}, "notes_on_the_results": {"notes": ["The rest of the states lies in shells that aren't named, such as most elements' outer s, or in no orbital, as between the atoms. At the conduction-band bottom it is so large that the named shells are a poor description. Most metals' empty p shells aren't projected on, so their neighbours' counts and shares take in part of that weight.", "The remaining notes are on the crystal's structure and ground state.", "Learned potentials relaxed some other structures of this formula and put them higher, and DFT didn't calculate them, so one may still be lower."]}, "run_times": {"this_property": ["Our DFT code, r²SCAN+rVV10 single point with density of states (8 atoms, 96 k-points, 832-point k-mesh for the density of states): 22 s on 16 vCPUs (Intel Xeon)."]}}